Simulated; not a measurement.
{"formula": "RuRhPt2", "space_group": "R3m", "property": "optical response and colour of a metal", "method": {"name": "r²SCAN", "program": "dft", "known_error": "In our tests on 21 metals, its reflectance near 633 nm missed the measured one by 4 percentage points in the median, but by 19 to 28 in copper, TiN and AuAl₂, and in an earlier test by 38 in VN."}, "notes": ["The spectrum is that of independent particles, without local fields or spin–orbit coupling. The free electrons' damping isn't calculated, but taken as 0.1 eV. The transitions between bands are smeared by 0.1 eV, and their lifetimes, which would smooth peaks and dips, are left out.", "A reflectance is a flat surface's at normal incidence, and the colour is that of its mirror reflection in daylight. They and ε are means over polarisations. The film is free-standing and has that mean ε, and the sunlight is AM1.5G. The sphere is far smaller than the wavelength, and a value for a range is a mean over photon energy.", "The lowest plasmon is taken as the first energy at which ε₁ rises through zero with an ε₂ under 2, or under 5 if that zero is sharp."], "values": {"unscreened_plasma_energy_of_free_electrons_eV": 7.59, "least_unscreened_plasma_energy_over_polarisations_eV": 6.19, "polarisation_of_plasmon_and_onset": "across c", "lowest_plasmon_eV": null, "interband_onset_eV": null, "reflectance_percent": {"450 nm": 75, "550 nm": 78, "633 nm": 80, "650 nm": 81}, "permittivity_at_633_nm": {"ε1": -31, "ε2": 30}, "interband_ε2": {"0.5 eV": 164, "0.75 eV": 116, "1 eV": 97, "1.25 eV": 74, "1.5 eV": 42, "2 eV": 28, "3 eV": 15, "5 eV": 4.5}, "plasmonic_quality_−ε1/ε2_at_633_nm": 1.1, "colour_CIELAB": {"L*": 91, "a*": 0, "b*": 3, "C*": 3}, "sunlight_absorbed_by_an_opaque_piece_percent": 18, "daylight_through_a_10_nm_film_percent": 11, "width_of_hyperbolic_range_eV": 0.0, "absorption_of_a_small_sphere_in_water_um2_per_um3": {"400 to 700 nm": 7.5, "700 to 1350 nm": 1.4}, "mean_interband_ε2_from_800_to_2500_nm": 93}, "structure": {"cell": {"a": 2.727, "c": 26.979}, "sites": [["Ru", "3a", 0, 0, 0], ["Rh", "3a", 0, 0, 0.2567], ["Pt", "3a", 0, 0, 0.5047], ["Pt", "3a", 0, 0, 0.7496]], "relaxed_in": "r²SCAN", "starting_structure": "a calculated one from the Alexandria database"}, "ground_state": {"method": "r²SCAN", "program": "dft", "energy_above_hull_meV_per_atom": 25, "magnetic_order": "none"}, "notes_on_the_results": {"notes": ["The free electrons' plasma energy is 7.59 eV (8.2 across c and 6.2 along c). The plasmon is given for light polarised across c, where the crystal conducts best. That polarisation's ε₁ first rises through zero at 8.42 eV, but with an ε₂ of 3.0 that is too damped to count as a plasmon. With such a loss a zero counts only if its width is under a fifth of its energy, and this one's width is 6.30 eV. That polarisation has no plasmon up to 24 eV.", "For light polarised across c, the ε₂ of the transitions between bands is already over 1 at 0.3 eV, the lowest energy that is looked at, so no onset is given.", "The absorption of a small sphere of it in water has no strong, clear peak between 0.5 and 5 eV, but rises to 86 μm² per μm³ by 5 eV. The sphere's plasmon needs ε₁ near −3.5 and a small ε₂."]}, "run_times": {"this_property": ["r²SCAN single point with independent-particle optics (4 atoms, 1,024 k-points, 77 bands, k·p interpolation between the k-points): 58 s on 4 vCPUs (AMD EPYC)."]}}